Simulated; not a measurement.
{"formula": "DyPd2Sn", "space_group": "Fm-3m", "property": "Bader charges", "method": {"name": "r²SCAN, with Bader's analysis of the density", "program": "our DFT code", "known_error": "In our tests on ten compounds of lanthanides with 4f in the core, our DFT code's charge on the lanthanide was 0.03 to 0.08 e higher than VASP's, and no other element's differed by more."}, "notes": ["A Bader charge is not an oxidation state: in a salt it's usually smaller, and in an alloy it also counts how the atoms share the space.", "Our own script averages the atoms' charges, and gives any maximum of the density on a bond between two like atoms of a non-metal or metalloid to those atoms.", "Electrons between the atoms, as in an electride, count as an atom's unless the density has a maximum there.", "The values leave out spin–orbit coupling.", "The remaining notes are on the crystal's structure and ground state.", "A real form can lie above another if it is made at high pressure or temperature. DFT can also misrank two forms, as r²SCAN puts rutile above anatase, and hcp Co above bcc.", "Dy is calculated as trivalent, with its 4f electrons held in the core, so their moment and levels are left out. Its PAW file is pslibrary's, regenerated with an added f projector that was set by agreement with VASP.", "The ground state's values with spin–orbit coupling are our DFT code's without it, plus the changes that VASP finds in r²SCAN, since our DFT code can't add it with our PAW files that hold 4f electrons in the core."], "caution": "The crystal's structure or ground state is in some doubt; see the notes after the results.", "values": {"mean_charges_e": {"Dy": 1.62, "Pd": -0.83, "Sn": 0.04}, "mean_basin_volumes_Å3": {"Dy": 15.1, "Pd": 20.2, "Sn": 20.9}}, "structure": {"cell": {"a": 6.735}, "sites": [["Dy", "4a", 0, 0, 0], ["Pd", "8c", 0.25, 0.25, 0.25], ["Sn", "4b", 0.5, 0.5, 0.5]], "relaxed_in": "r²SCAN", "starting_structure": "a measured one from the Crystallography Open Database"}, "ground_state": {"method": "r²SCAN", "program": "our DFT code", "energy_above_hull_meV_per_atom": 15, "magnetic_order_without_4f_moments": "none"}, "notes_on_the_results": {"notes": ["The remaining notes are on the crystal's structure and ground state.", "The crystal lies 15 meV per atom above another structure of this formula, one from OQMD in space group P6_3/mmc."]}, "run_times": {"this_property": ["Our DFT code, r²SCAN single point with Bader charges (4 atoms, 14×14×14 k-mesh): 14 s on 4 vCPUs (AMD EPYC)."]}}